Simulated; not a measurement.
{"formula": "LuCu2In", "space_group": "Fm-3m", "property": "Bader charges", "method": {"name": "r²SCAN, with Bader's analysis of the density", "program": "our DFT code", "known_error": "In our tests on over 100 crystals, our DFT code's and VASP's mean charges of an element differed by 0.01 e in the median, and by about 0.3 e at most, in perchlorates, where our DFT code's match a calculation with all the electrons."}, "notes": ["A Bader charge is not an oxidation state: in a salt it's usually smaller, and in an alloy it also counts how the atoms share the space.", "Our own script averages the atoms' charges, and gives any maximum of the density on a bond between two like atoms of a non-metal or metalloid to those atoms.", "Electrons between the atoms, as in an electride, count as an atom's unless the density has a maximum there."], "values": {"mean_charges_e": {"Lu": 1.53, "Cu": -0.66, "In": -0.2}, "mean_basin_volumes_Å3": {"Lu": 14.3, "Cu": 16.8, "In": 20.6}}, "structure": {"cell": {"a": 6.492}, "sites": [["Lu", "4a", 0, 0, 0], ["Cu", "8c", 0.25, 0.25, 0.25], ["In", "4b", 0.5, 0.5, 0.5]], "relaxed_in": "r²SCAN", "starting_structure": "a measured one from the Crystallography Open Database"}, "ground_state": {"method": "r²SCAN", "program": "our DFT code", "energy_above_hull_meV_per_atom": 39, "magnetic_order": "none"}, "notes_on_the_results": {"notes": ["The remaining notes are on the crystal's structure and ground state.", "An estimate puts this formula's other structure higher. It rests on a stored DFT result in VASP's r²SCAN, shifted by a fit to the scale of our DFT code's r²SCAN. Only the shift depends on a structure that a learned potential relaxed."]}, "run_times": {"this_property": ["Our DFT code, r²SCAN single point with Bader charges (4 atoms, 15×15×15 k-mesh): 13 s on 4 vCPUs (AMD EPYC)."]}}